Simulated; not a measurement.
{"formula": "C12H19Cl3O3Si2", "space_group": "P-1", "property": "electric field gradients and quadrupole couplings", "method": {"name": "r²SCAN+rVV10", "program": "dft", "known_error": "In our tests on 74 crystals, 83 quadrupole couplings of various elements lay typically 10% from the measured ones, and within 25% four times in five, though small ones can be far off."}, "notes": ["The gradients are for atoms at rest. Vzz is the tensor's principal value of largest size. A coupling is the size of eQVzz/h, for the isotope's tabulated quadrupole moment Q (Stone, IAEA, INDC(NDS)-0833, 2021). A site's number counts its element's sites in the structure's order.", "Our tests had no ²H. Where water or a CH₃, NH₃ or NH₄ group turns, a measured coupling is an average, and can be far smaller.", "The remaining notes are on the crystal's structure and ground state.", "In a crystal of molecules, the gap in r²SCAN+rVV10 was typically 35 to 45% narrower than by G₀W₀ in our tests."], "structure": {"cell": {"a": 7.905, "b": 8.637, "c": 12.721, "alpha": 104.66, "beta": 100.3, "gamma": 97.95}, "sites": [["H", "2i", -0.0118, 0.413, 0.077], ["H", "2i", 0.0367, 0.8834, 0.4224], ["H", "2i", 0.1014, 0.135, 0.7426], ["H", "2i", 0.1065, 0.2641, 0.0223], ["H", "2i", 0.1951, 0.3115, 0.7091], ["H", "2i", 0.2133, 0.3126, 0.8512], ["H", "2i", 0.1847, 0.429, 0.5371], ["H", "2i", 0.2228, 0.2268, 0.4901], ["H", "2i", 0.2553, 0.7118, 0.081], ["H", "2i", 0.3123, 0.5482, -0.0126], ["H", "2i", 0.3193, 0.3857, 0.4397], ["H", "2i", 0.3846, 0.1133, 0.756], ["H", "2i", 0.3929, 0.5612, 0.8095], ["H", "2i", 0.4256, 0.9115, 0.726], ["H", "2i", 0.4749, 0.686, 0.0957], ["H", "2i", 0.4549, 0.269, 0.0971], ["H", "2i", 0.4785, 0.3078, 0.243], ["H", "2i", 0.46, 0.1833, 0.4257], ["H", "2i", 0.4612, 0.9393, 0.326], ["Si", "2i", -0.0066, 0.2084, 0.1722], ["Si", "2i", 0.3039, 0.4912, 0.1698], ["C", "2i", 0.0876, 0.3438, 0.0999], ["C", "2i", 0.1292, 0.2681, 0.7678], ["C", "2i", 0.1461, 0.8217, 0.416], ["C", "2i", 0.1551, 0.7082, 0.3189], ["C", "2i", 0.2803, 0.3566, 0.5117], ["C", "2i", 0.2867, 0.8604, 0.5077], ["C", "2i", 0.2976, 0.6281, 0.3089], ["C", "2i", 0.3391, 0.6209, 0.0746], ["C", "2i", 0.4154, 0.0165, 0.6937], ["C", "2i", 0.4311, 0.7851, 0.5035], ["C", "2i", 0.4348, 0.6718, 0.4042], ["C", "2i", 0.477, 0.365, 0.1757], ["O", "2i", 0.0259, 0.6685, 0.2245], ["O", "2i", 0.274, 0.9765, 0.5986], ["O", "2i", 0.4247, 0.4011, 0.6054], ["Cl", "2i", 0.0808, 0.6711, 0.6886], ["Cl", "2i", 0.1652, 0.0688, 0.2209], ["Cl", "2i", 0.2268, 0.953, 0.9286]], "relaxed_in": "r²SCAN+rVV10", "starting_structure": "a measured one from the Crystallography Open Database"}, "values": {"sites": {"H1": {"Vzz_1e21_V_per_m2": 2.84, "asymmetry": 0.03, "isotope": "2H", "quadrupole_coupling_size_MHz": 0.196, "highest_NQR_line_MHz": 0.148}, "H2": {"Vzz_1e21_V_per_m2": 2.92, "asymmetry": 0.11, "isotope": "2H", "quadrupole_coupling_size_MHz": 0.202, "highest_NQR_line_MHz": 0.157}, "H3": {"Vzz_1e21_V_per_m2": 2.7, "asymmetry": 0.09, "isotope": "2H", "quadrupole_coupling_size_MHz": 0.186, "highest_NQR_line_MHz": 0.144}, "H4": {"Vzz_1e21_V_per_m2": 2.77, "asymmetry": 0.01, "isotope": "2H", "quadrupole_coupling_size_MHz": 0.191, "highest_NQR_line_MHz": 0.144}, "H5": {"Vzz_1e21_V_per_m2": 2.65, "asymmetry": 0.08, "isotope": "2H", "quadrupole_coupling_size_MHz": 0.183, "highest_NQR_line_MHz": 0.141}, "H6": {"Vzz_1e21_V_per_m2": 2.8, "asymmetry": 0.09, "isotope": "2H", "quadrupole_coupling_size_MHz": 0.193, "highest_NQR_line_MHz": 0.15}, "H7": {"Vzz_1e21_V_per_m2": 2.81, "asymmetry": 0.09, "isotope": "2H", "quadrupole_coupling_size_MHz": 0.194, "highest_NQR_line_MHz": 0.15}, "H8": {"Vzz_1e21_V_per_m2": 2.67, "asymmetry": 0.07, "isotope": "2H", "quadrupole_coupling_size_MHz": 0.185, "highest_NQR_line_MHz": 0.142}, "H9": {"Vzz_1e21_V_per_m2": 2.85, "asymmetry": 0.04, "isotope": "2H", "quadrupole_coupling_size_MHz": 0.197, "highest_NQR_line_MHz": 0.149}, "H10": {"Vzz_1e21_V_per_m2": 2.89, "asymmetry": 0.03, "isotope": "2H", "quadrupole_coupling_size_MHz": 0.2, "highest_NQR_line_MHz": 0.151}, "H11": {"Vzz_1e21_V_per_m2": 2.69, "asymmetry": 0.08, "isotope": "2H", "quadrupole_coupling_size_MHz": 0.186, "highest_NQR_line_MHz": 0.143}, "H12": {"Vzz_1e21_V_per_m2": 2.87, "asymmetry": 0.1, "isotope": "2H", "quadrupole_coupling_size_MHz": 0.198, "highest_NQR_line_MHz": 0.153}, "H13": {"Vzz_1e21_V_per_m2": 2.92, "asymmetry": 0.02, "isotope": "2H", "quadrupole_coupling_size_MHz": 0.202, "highest_NQR_line_MHz": 0.152}, "H14": {"Vzz_1e21_V_per_m2": 2.69, "asymmetry": 0.08, "isotope": "2H", "quadrupole_coupling_size_MHz": 0.186, "highest_NQR_line_MHz": 0.143}, "H15": {"Vzz_1e21_V_per_m2": 2.91, "asymmetry": 0.03, "isotope": "2H", "quadrupole_coupling_size_MHz": 0.201, "highest_NQR_line_MHz": 0.152}, "H16": {"Vzz_1e21_V_per_m2": 2.86, "asymmetry": 0.02, "isotope": "2H", "quadrupole_coupling_size_MHz": 0.197, "highest_NQR_line_MHz": 0.149}, "H17": {"Vzz_1e21_V_per_m2": 2.91, "asymmetry": 0.02, "isotope": "2H", "quadrupole_coupling_size_MHz": 0.201, "highest_NQR_line_MHz": 0.152}, "H18": {"Vzz_1e21_V_per_m2": 2.98, "asymmetry": 0.13, "isotope": "2H", "quadrupole_coupling_size_MHz": 0.206, "highest_NQR_line_MHz": 0.161}, "H19": {"Vzz_1e21_V_per_m2": 2.67, "asymmetry": 0.08, "isotope": "2H", "quadrupole_coupling_size_MHz": 0.185, "highest_NQR_line_MHz": 0.142}, "Si1": {"Vzz_1e21_V_per_m2": -6.35, "asymmetry": 0.04}, "Si2": {"Vzz_1e21_V_per_m2": 1.99, "asymmetry": 0.79}, "C1": {"Vzz_1e21_V_per_m2": -0.89, "asymmetry": 0.52}, "C2": {"Vzz_1e21_V_per_m2": 4.36, "asymmetry": 0.05}, "C3": {"Vzz_1e21_V_per_m2": 0.58, "asymmetry": 0.11}, "C4": {"Vzz_1e21_V_per_m2": -3.59, "asymmetry": 0.1}, "C5": {"Vzz_1e21_V_per_m2": 4.5, "asymmetry": 0.06}, "C6": {"Vzz_1e21_V_per_m2": -3.71, "asymmetry": 0.03}, "C7": {"Vzz_1e21_V_per_m2": -0.94, "asymmetry": 0.62}, "C8": {"Vzz_1e21_V_per_m2": -1.11, "asymmetry": 0.27}, "C9": {"Vzz_1e21_V_per_m2": 4.48, "asymmetry": 0.03}, "C10": {"Vzz_1e21_V_per_m2": 0.56, "asymmetry": 0.46}, "C11": {"Vzz_1e21_V_per_m2": -3.52, "asymmetry": 0.01}, "C12": {"Vzz_1e21_V_per_m2": -0.89, "asymmetry": 0.12}, "O1": {"Vzz_1e21_V_per_m2": 17.4, "asymmetry": 0.71, "isotope": "17O", "quadrupole_coupling_size_MHz": 10.8, "highest_NQR_line_MHz": 2.99}, "O2": {"Vzz_1e21_V_per_m2": 17.1, "asymmetry": 0.71, "isotope": "17O", "quadrupole_coupling_size_MHz": 10.6, "highest_NQR_line_MHz": 2.94}, "O3": {"Vzz_1e21_V_per_m2": 17.4, "asymmetry": 0.62, "isotope": "17O", "quadrupole_coupling_size_MHz": 10.8, "highest_NQR_line_MHz": 3.03}, "Cl1": {"Vzz_1e21_V_per_m2": 19.8, "asymmetry": 0.05, "Vzz_axis": "towards a neighbouring Si", "isotope": "35Cl", "quadrupole_coupling_size_MHz": 39.0, "highest_NQR_line_MHz": 19.5}, "Cl2": {"Vzz_1e21_V_per_m2": 19.3, "asymmetry": 0.07, "Vzz_axis": "towards a neighbouring Si", "isotope": "35Cl", "quadrupole_coupling_size_MHz": 38.2, "highest_NQR_line_MHz": 19.1}, "Cl3": {"Vzz_1e21_V_per_m2": 19.3, "asymmetry": 0.05, "Vzz_axis": "towards a neighbouring Si", "isotope": "35Cl", "quadrupole_coupling_size_MHz": 38.1, "highest_NQR_line_MHz": 19.0}}}, "ground_state": {"method": "r²SCAN+rVV10", "program": "dft", "energy_above_hull_meV_per_atom": 258, "magnetic_order": "none"}, "notes_on_the_results": {"notes": ["By Löwdin's projections, Cl1's p orbital along the axis of Vzz holds 1.56 electrons, and the two across it 1.91 each on average; Cl2's p orbital along the axis of Vzz holds 1.56 electrons, and the two across it 1.91 each on average; Cl3's p orbital along the axis of Vzz holds 1.57 electrons, and the two across it 1.91 each on average. These counts move charge from anions to cations, so they compare only between sites with like neighbours, and to about 0.03 electron. In our tests such counts followed large changes of a gradient, but not always those of about 10%.", "The remaining notes are on the crystal's structure and ground state.", "Its volume ends 7% smaller than in the measured structure from which it began. The calculation leaves out thermal and zero-point expansion."]}, "run_times": {"this_property": ["r²SCAN+rVV10 single point with electric field gradients (78 atoms, 60 k-points): 53 s on 16 vCPUs (Intel Xeon).", "r²SCAN+rVV10 single point (78 atoms, 60 k-points): 45 s on 16 vCPUs (AMD EPYC).", "Together these used 26 vCPU-minutes."]}}